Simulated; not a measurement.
{"formula": "TlAg2TcCl8", "space_group": "P-1", "property": "relaxed structure and formation energy", "method": {"name": "r²SCAN+rVV10", "program": "our DFT code"}, "notes": ["The values with spin–orbit coupling rest on a further run, with no atom moved and the spins started along c. All the others leave it out. In our tests on six compounds, our DFT code and VASP differed by 0.01 eV per atom on average in the coupling's effect on the formation energy.", "The hull is built from a list of measured and predicted phases of these elements, in the same method. Most of those were relaxed by a learned potential and then loosely by DFT, which in a few left the potential's cell as it was.", "In our tests the cohesive energies of 22 transition metals missed by 0.4 eV per atom on average, and a compound carries its elements' errors in proportion.", "Without spin–orbit coupling, which lowers free atoms of Tl, Pb, Bi and Po, the cohesive energy is too high.", "The density takes Tc's mass number as 98.", "A label such as Cl1 counts that element's sites, in the structure's order.", "The formation energy is relative to hcp Tl, fcc Ag, hcp Tc and Cl₂ molecules.", "Our list of phases has no other structure of this formula, so none was compared.", "Technetium has no stable isotope, so this crystal is radioactive.", "Its gap is called direct or indirect in the zone of the magnetic cell, which is twice as large as the crystal's primitive cell and folds its bands.", "Without a U, the gap in r²SCAN+rVV10 of a compound with moments on an open d shell can be several times too narrow.", "r²SCAN+rVV10 can choose the wrong magnetic order, or give one to a crystal that really has none."], "caution": "Some of these results are doubtful; see the notes after them.", "values": {"formation_energy_eV_per_atom": -0.896, "energy_above_hull_meV_per_atom": 60, "cohesive_energy_eV_per_atom": 3.05, "band_gap_eV": 0.14, "gap_is_direct": false, "least_direct_gap_eV": 0.3, "density_g_per_cm3": 4.6, "volume_Å3_per_atom": 24.12, "magnetic_order": "antiferromagnetic", "kind_of_order_is_decided_in_this_method": true, "net_moment_μB_per_formula_unit": 0.0, "formation_energy_with_spin_orbit_eV_per_atom": -0.883, "band_gap_with_spin_orbit_eV": 0.13, "dimensions_of_bonding": 3, "is_polar": false, "nearest_neighbours_Å": {"Tc–Cl": 2.35, "Ag–Cl": 2.52, "Tl–Cl": 2.73}, "neighbours": {"Tl": "6 Cl (2 at 2.73, 2 at 2.88 and 2 at 2.98 Å) [TlCl₆ octahedron, angles 69 to 111°]", "Ag": "6 Cl (4 at 2.52 to 2.73 and 2 at 3.11 to 3.25 Å) [distorted AgCl₆ trigonal prism; 2 more Cl at 3.75 to 3.77 Å]", "Tc": "6 Cl (4 at 2.35 and 2 at 2.37 Å) [TcCl₆ octahedron]", "Cl1": "1 Tc at 2.37 Å, 1 Ag at 2.71 Å and 1 Tl at 2.98 Å", "Cl2": "1 Tc at 2.35 Å, 1 Tl at 2.88 Å (Tc–Cl–Tl 101°) and 1 Ag at 3.25 Å", "Cl3": "1 Tc at 2.35 Å and 2 Ag at 2.56 and 3.11 Å", "Cl4": "2 Ag at 2.52 and 2.73 Å and 1 Tl at 2.73 Å"}, "shortest_distances_of_other_pairs_Å": {"Ag–Ag": 3.79, "Ag–Tc": 3.86}, "lowest_mixture_of_other_formulas": [{"formula": "Ag2TcCl6", "space_group": "R-3", "share_of_atoms": 0.525, "formation_energy_eV_per_atom": -0.906, "structure_is_by_analogy": true}, {"formula": "Tl2TcCl6", "space_group": "Fm-3m", "share_of_atoms": 0.225, "formation_energy_eV_per_atom": -1.236, "structure_is_from": "Alexandria"}, {"formula": "TlCl3", "space_group": "C2/m", "share_of_atoms": 0.133, "formation_energy_eV_per_atom": -0.939, "structure_is_from": "the Materials Project"}, {"formula": "Ag3Cl4", "space_group": "P-1", "share_of_atoms": 0.117, "formation_energy_eV_per_atom": -0.66, "structure_is_by_analogy": true}], "energy_above_that_mixture_meV_per_atom": 60}, "structure": {"cell": {"a": 6.454, "b": 6.109, "c": 8.106, "alpha": 67.64, "beta": 88.03, "gamma": 78.59}, "sites": [["Tl", "1a", 0, 0, 0], ["Ag", "2i", 0.4747, 0.2418, 0.2171], ["Tc", "1b", 0, 0, 0.5], ["Cl", "2i", 0.0485, 0.2893, 0.2149], ["Cl", "2i", 0.1331, 0.2176, 0.642], ["Cl", "2i", 0.3442, 0.7845, 0.4977], ["Cl", "2i", 0.4026, 0.734, 0.0868]], "relaxed_in": "r²SCAN+rVV10", "before_relaxation": {"source": "a calculated one from the Alexandria database", "space_group": "P-1", "cell": {"a": 6.548, "b": 6.755, "c": 8.287, "alpha": 72.83, "beta": 88.61, "gamma": 80.4}, "sites": [["Tl", "1a", 0, 0, 0], ["Ag", "2i", 0.4885, 0.3206, 0.2079], ["Tc", "1b", 0, 0, 0.5], ["Cl", "2i", 0.0986, 0.231, 0.2431], ["Cl", "2i", 0.14, 0.1845, 0.6584], ["Cl", "2i", 0.3223, 0.7747, 0.5128], ["Cl", "2i", 0.3889, 0.7311, 0.0718]]}}, "notes_on_the_results": {"notes": ["DFT reaches this structure both by itself and after a learned potential has taken the relaxation's first steps. No distortion of lower symmetry was looked for, except any that an order of spins or orbitals brings, so the crystal may be unstable against one.", "The crystal's relaxation moved far from the starting structure.", "Through its 6 Cl, Tl shares edges with 2 Ag and 2 Tc, and corners with 4 Ag. Through its 6 Cl, Ag shares edges with 1 Tl, 2 Ag and 2 Tc, and corners with 2 Tl. Through its 6 Cl, Tc shares edges with 2 Tl and 4 Ag.", "Spin–orbit coupling changes the gap by at most a third, and on average narrows the direct gaps by under a third of the least one, so the bands are taken not to be inverted by it."], "on_the_method": {"known_error": "On compounds with a large volume per atom in our tests, it missed measured formation enthalpies by 0.06 eV per atom and volumes by 1.7% on average. Its competing phases and elements may have used any of our builds. Put on one zero, their energies agreed within 0.13 meV per atom in nine of ten, but about one magnetic run in fifty ended in another state."}}, "run_times": {"relaxation_and_ground_state": ["The learned potential PET-MAD, first guess at the structure, which DFT may not use (12 atoms): 14 s on 4 vCPUs (AMD EPYC).", "Our DFT code, r²SCAN+rVV10 single point, 31 runs: from 5 s (12 atoms, 45 k-points, spin-polarised) to 51 s (12 atoms, 336 k-points, spin-polarised) on 16 vCPUs, summing to 9.5 min.", "Our DFT code, r²SCAN+rVV10 relaxation, 3 runs (12 atoms, spin-polarised): from 10 s (36 k-points, 7 steps) to 15 s (45 k-points, 2 steps) on 16 vCPUs, summing to 40 s.", "Our DFT code, r²SCAN+rVV10 single point with band energies, 3 runs (24 atoms, spin-polarised): from 27 s (24 k-points, bands at 14 k-points) to 2.3 min (168 k-points, bands at 180 k-points) on 16 vCPUs, summing to 3.3 min.", "Our DFT code, r²SCAN+rVV10+SOC single point with band energies, 2 runs (24 atoms, 24 k-points): 81 s (bands at 14 k-points) and 1.9 min (with a search for the band edges over many further k-points) on 16 vCPUs (Intel Xeon).", "Together these used 4.5 vCPU-hours."]}}